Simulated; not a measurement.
{"material": "amorphous Ge₄₅Te₅₅", "family": "selector and phase-change alloys", "design": {"base": "Te", "second": "Ge", "second_percent": 45, "third": null, "third_percent": 0, "fourth": null, "fourth_percent": 0}, "nominal_atomic_percent": {"Ge": 45.0, "Te": 55.0}, "method": "A learned potential (a NEP) cooled 6 melts of about 100 atoms (starting temperature 1200 K) at 0.7 to 6.3 K/ps, under 0.3 GPa, and another, PET-MAD, annealed them. r²SCAN+rVV10 then relaxed each glass's atoms and volume at 0 K. The melts were cooled under a load, which was chosen to bring six trial glasses near their measured densities. So fast a quench leaves more disorder than a real glass has, and the composition may really crystallise or unmix. The cells were relaxed in r²SCAN+rVV10 at one k-point, without spin, first by VASP and then more tightly by our DFT code, which moved a cell's atoms by up to 1.00 Å. The density, the neighbours, the spectrum and HSE06's levels are our DFT code's, of the cells as it left them. The moduli, the formation energy and any dielectric constant are VASP's, of the cells as VASP had left them. A cell counts as relaxed if no force is over 0.15 eV/Å. A learned potential proposes how the ions follow a strain or a field, and directions in which it slides are pinned. That can leave one cell's modulus a fifth too high. The moduli are Voigt's averages, an upper bound. Neighbours are counted within 0.4 Å of the sum of their covalent radii but not across four-membered rings, and their means are over the atoms. The mean bond length averages each kind of bond's median. The formation energy is from the elements' crystals and molecules, whose runs had their own cutoff and k-meshes, with no correction. The electrons' responses are plain r²SCAN's. The spectrum is our DFT code's, of independent electrons on a 2×2×2 mesh, with the empty bands raised by HSE06's shift. Tauc's line is fitted where α is 100,000 to 400,000 per cm. The index is at 1550 nm, from that spectrum alone. The index leaves out the defects' absorption, below the Tauc gap or under 0.25 eV in r²SCAN. A nearly gapless cell's index can be a fifth from the others'. The gap between a cell's HSE06 levels is left out where its gap at Γ in r²SCAN+rVV10 is under 0.25 eV, as such a cell may have a lower state with spin. In plain r²SCAN the mean gap of the cells whose HSE06 gaps are given is 0.28 eV at Γ, but 0.04 eV on the spectrum's mesh, so a gap at Γ can overstate a cell's band gap.", "check_against_measurements": {"summary": "Against measurements on chalcogenide films and glasses, this method's mean error, and its root-mean-square error in a change, were: density 3% low and 4% (32 cases, and 1 with no value); Young's modulus 14% low and 20% (32 cases); index 7% high and 11% (18 cases); dielectric constant κ 4% high and 24% (8 cases, and 2 with no value); Tauc gap 22% low and 29% (27 cases). Over amorphous materials of all sorts, they were 1% high and 2% for 50 bond lengths, and 1% high and 13% for 53 coordination numbers. Between like materials the Tauc gap did no better than predicting no change. There were too few cases to judge dielectric constant κ. No formation energy or thermal conductivity was compared. The check didn't have our DFT code's relaxation, spectra and levels, so the errors with those are untested.", "properties": {"density": {"bar": "met", "least_change_taken_as_resolved": "10%"}, "Young's modulus": {"bar": "missed, with an error in a change of 20%, against a bar of 13% and 44% for predicting no change", "least_change_taken_as_resolved": "22%"}, "refractive index": {"bar": "missed, with an error in a change of 11%, against a bar of 3.5% and 22% for predicting no change", "least_change_taken_as_resolved": "13%"}, "mean bond length": {"bar": "missed, with an error in a change of 2.7% among films, against a bar of 2% and 22% for predicting no change", "least_change_taken_as_resolved": "4%"}, "mean coordination number": {"bar": "missed, with an error in a change of 13% (15% among films), against a bar of 10% and 69% for predicting no change", "least_change_taken_as_resolved": "17%"}}, "failed": {"Tauc gap, between like materials": "an error in a change of 29%, against a bar of 9% and 24% for predicting no change"}}, "density_g_per_cm3": {"mean": 5.552, "standard_error": 0.015, "cells": 6}, "youngs_modulus_gpa": null, "refractive_index": null, "mean_coordination": {"mean": 2.92, "standard_error": 0.014, "cells": 6}, "mean_bond_length_angstrom": {"mean": 2.721, "standard_error": 0.008, "cells": 6}, "formation_energy_ev_per_atom": {"mean": 0.061, "standard_error": 0.003, "cells": 6}, "reuss_lower_bound_on_youngs_modulus_gpa": null, "neighbours": {"Ge": {"Ge": {"number": 0.526, "median_distance_angstrom": 2.573}, "Te": {"number": 2.919, "median_distance_angstrom": 2.73}}, "Te": {"Ge": {"number": 2.388, "median_distance_angstrom": 2.73}, "Te": {"number": 0.103, "median_distance_angstrom": 2.916}}}, "each_cells_hse06_gap_between_levels_at_gamma_ev": [null, null, 0.353, null, 0.513, null], "hse06_shift_of_the_spectrum_ev": 0.222, "each_cells_refractive_index": null, "notes_on_the_results": {"why_null": "Values of youngs_modulus_gpa, reuss_lower_bound_on_youngs_modulus_gpa, refractive_index and each_cells_refractive_index that aren't known to be sound are left out.", "remarks": ["4 of the 6 melts showed Bragg peaks at first, and ended amorphous only when cooled again, faster.", "Cell 1 gave no response to a field. As VASP had left it, its gap in r²SCAN is under 0.25 eV, which is too narrow for a finite field.", "Cell 2 gave no response to a field. As VASP had left it, its gap in r²SCAN is under 0.25 eV, which is too narrow for a finite field.", "Cell 3 gave no response to a field. As VASP had left it, its gap in r²SCAN is under 0.25 eV, which is too narrow for a finite field.", "Cell 4 gave no response to a field. As VASP had left it, its gap in r²SCAN is under 0.25 eV, which is too narrow for a finite field.", "HSE06's highest filled and lowest empty levels at Γ may be a defect's.", "HSE06's shift is how much further apart it puts the six levels on each side of the gap, on average, than r²SCAN does.", "No Tauc gap is given, since the fitted line ends below the cells' lowest transitions.", "The cells that have a spectrum have a mean density of 5.552 g/cm³."]}, "run_times": ["melt and quench on a learned NEP in LAMMPS, and an anneal on PET-MAD-S 1.6, 6 runs (100 atoms): 1,172 to 1,862 s each on 4 vCPUs (AMD EPYC).", "r²SCAN+rVV10 relaxation in our DFT code, 6 runs (100 atoms): 55 to 190 s each on 8 vCPUs (AMD EPYC).", "r²SCAN optical spectrum and HSE06 levels in our DFT code, 6 runs (100 atoms): 112 to 236 s each on 16 vCPUs (AMD EPYC)."]}